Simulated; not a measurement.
{"formula": "BaCeAuSe3", "space_group": "Cmcm", "property": "refractive index and optical absorption", "method": {"name": "r²SCAN+rVV10 by independent particles, moved to HSE06's gap, without excitons, local fields, phonons or spin–orbit coupling", "program": "dft", "known_error": "We have no test on magnets, and in our tests on 54 other crystals with direct gaps over 1.2 eV, it missed the refractive index measured below the gap by 3% on average."}, "notes": ["Spin–orbit coupling, which is left out, splits a partly filled f shell, and may change the gap and this spectrum markedly.", "The onsets share the error of HSE06's gap. We have no test on such magnets, and in our tests on 44 magnetic insulators of 3d metals HSE06 missed the measured gap by 0.7 eV on average.", "The remaining notes are on the crystal's structure and ground state.", "r²SCAN leaves the 4f electron of trivalent Ce at the Fermi level, which can make an insulator a metal. A partly filled 4f shell has several states in r²SCAN, and a calculation can end in one that is up to 0.1 eV per atom above the lowest.", "r²SCAN+rVV10 can choose the wrong magnetic order, or give one to a crystal that really has none."], "caution": "Some of these results are doubtful; see the notes after them.", "structure": {"cell": {"a": 4.314, "b": 14.122, "c": 10.953}, "sites": [["Ba", "4c", 0, 0.2495, 0.25], ["Ce", "4a", 0, 0, 0], ["Au", "4c", 0, 0.5342, 0.25], ["Se", "4c", 0, 0.9201, 0.25], ["Se", "8f", 0, 0.3579, 0.5574]], "relaxed_in": "r²SCAN+rVV10", "starting_structure": "a calculated one from the Open Quantum Materials Database"}, "values": {"refractive_index_at_long_wavelengths": 2.51, "electronic_permittivity": 6.3, "refractive_index_at_589_nm": 2.66, "refractive_index_at_589_nm_by_polarisation": {"along a": 2.68, "along b": 2.61, "along c": 2.68}, "birefringence_at_long_wavelengths": 0.054, "birefringence_at_589_nm": 0.069, "abbe_number": null, "onset_of_direct_absorption_at_1_per_μm_eV": 2.5, "onset_above_band_gap_eV": 0.36, "onset_of_direct_absorption_at_10_per_μm_eV": 3.75, "direct_absorption_at_589_nm_per_μm": 0, "efficiency_of_an_ideal_solar_cell_0.5_μm_thick_by_direct_absorption_percent": 6.3}, "ground_state": {"method": "r²SCAN+rVV10", "program": "dft", "energy_above_hull_meV_per_atom": 0, "magnetic_order": "antiferromagnetic", "kind_of_order_is_decided_in_this_method": false}, "notes_on_the_results": {"notes": ["Every transition is moved up by 1.45 eV, which makes the least direct gap 2.30 eV, as in HSE06. The band gap in HSE06 is 2.14 eV, and without phonons nothing is absorbed between the two.", "The transition across r²SCAN+rVV10's least direct gap is forbidden or nearly so: its Kane energy 2|p|²/m is under 0.01 eV. The first transition at that point whose mean Kane energy is 1 eV or more lies 2.20 eV higher.", "Some polarisation reaches 1 per μm at 2.46 eV, but from 2.61 to 2.97 eV none does, and only at 3.47 eV do they all. By axis, it is first reached at 2.50 eV along a, 3.47 eV along b and 2.46 eV along c. In between, the strongest absorption falls back to 0.39 per μm, at 2.66 eV.", "Up to 9 eV, the mean ε₂, smoothed by 0.1 eV, has a peak of 10 at 5.3 eV.", "The mean index rises by 0.1097 from 656 to 486 nm, for an Abbe number of 15.1, which doesn't count, since the crystal absorbs at or near those wavelengths.", "Sunlight (AM1.5G) offers 11.7 mA/cm² above the band gap of 2.14 eV, of which a film 500 nm thick on a mirror, with no reflection at its front, absorbs 3.8 by direct transitions. With only the radiative loss of a perfect absorber with that gap, a film's efficiency would be 6.3%. That is as uncertain as the absorption near the edge.", "The shift exceeds the gap that it corrects, so the strength of the absorption near the edge is uncertain. Where that absorption is strong, the index is uncertain too, even at long wavelengths. In a magnet one shift for all transitions is crude, and those within an ion's own shell, which colour many such crystals, are missing. If p, d or f levels of Au form a band edge, spin–orbit coupling mixes them, which can brighten a weak or forbidden transition, though not one that parity forbids, and can shrink the spread between polarisations. r²SCAN+rVV10 misplaces the f levels of Ce, so the transitions from or to them are unreliable.", "A weaker band lies below the main absorption, and the onset at 1 per μm may be either's.", "The remaining notes are on the crystal's structure and ground state.", "The magnetic order is undecided, since the states that were compared may fill their orbitals differently.", "Beside the open 4f shell of trivalent Ce, the gap in r²SCAN+rVV10 usually opens at the 4f levels, and one of this size was typically a third of HSE06's in our tests."]}, "run_times": {"this_property": ["HSE06 single point with band energies (24 atoms, 12 k-points, bands at 7 k-points, spin-polarised): 27 min on 32 vCPUs (Intel Xeon).", "r²SCAN+rVV10 single point with independent-particle optics, 2 runs (24 atoms, 60 k-points, spin-polarised): 8.7 min (1 k-point for the optics, 105 empty bands) and 67 min (187 empty bands, k·p interpolation between the k-points) on 16 vCPUs.", "Together these used 35 vCPU-hours."]}}